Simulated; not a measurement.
{"formula": "NiInTiS3", "space_group": "P2_1/m", "property": "Bader charges", "method": {"name": "r²SCAN, with Bader's analysis of the density", "program": "our DFT code", "known_error": "In our tests on over 100 crystals, our DFT code's and VASP's mean charges of an element differed by 0.01 e in the median, and by about 0.3 e at most, in perchlorates, where our DFT code's match a calculation with all the electrons."}, "notes": ["Sites are numbered by element in the order of the structure's list, and are given only where an element's atoms differ by 0.05 e or more.", "A Bader charge is not an oxidation state: in a salt it's usually smaller, and in an alloy it also counts how the atoms share the space.", "Our own script averages the atoms' charges, and gives any maximum of the density on a bond between two like atoms of a non-metal or metalloid to those atoms.", "Electrons between the atoms, as in an electride, count as an atom's unless the density has a maximum there.", "The remaining notes are on the crystal's structure and ground state.", "Without a U, r²SCAN can turn an insulating sulfide or selenide with moments into a metal, as r²SCAN did GaV₄S₈ in our tests, though most such metals had no gap in HSE06 either."], "caution": "The crystal's structure or ground state is in some doubt; see the notes after the results.", "values": {"mean_charges_e": {"Ni": 0.39, "In": 0.81, "Ti": 1.77, "S": -0.99}, "charges_of_unlike_sites_e": {"S1": -1.03, "S2": -1.1, "S3": -0.84}, "mean_basin_volumes_Å3": {"Ni": 11.2, "In": 25.3, "Ti": 9.1, "S": 23.8}}, "structure": {"cell": {"a": 8.193, "b": 3.529, "c": 8.726, "beta": 112.16}, "sites": [["Ni", "2e", 0.0866, 0.25, 0.099], ["In", "2e", 0.2374, 0.25, 0.7374], ["Ti", "2e", 0.6947, 0.25, 0.6665], ["S", "2e", 0.1162, 0.25, 0.3644], ["S", "2e", 0.5313, 0.25, 0.3555], ["S", "2e", 0.7865, 0.25, 0.9608]], "relaxed_in": "r²SCAN", "starting_structure": "a calculated one from the Alexandria database"}, "ground_state": {"method": "r²SCAN", "program": "our DFT code", "energy_above_hull_meV_per_atom": 85, "magnetic_order": "antiferromagnetic", "kind_of_order_is_decided_in_this_method": false}, "notes_on_the_results": {"notes": ["The remaining notes are on the crystal's structure and ground state.", "The magnetic order is undecided, since the lowest states are too close to rank with confidence. DFT often gives a metal weak moments that the real one lacks, so this one's may not be real."]}, "run_times": {"this_property": ["Our DFT code, r²SCAN single point with Bader charges (24 atoms, 200 k-points, spin-polarised): 2.4 min on 16 vCPUs (AMD EPYC)."]}}